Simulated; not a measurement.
{"formula": "Ba3Lu4O9", "space_group": "R32", "property": "second-order optical susceptibility", "method": {"name": "r²SCAN perturbation theory to third order, for the electrons at low frequency with the ions held", "program": "The DFT code, with our own scripts for the figures over directions", "known_error": "In our tests on 17 crystals with gaps over 1.5 eV in r²SCAN, a main entry was typically 15% from the one measured with infrared light and at worst 3 times it, in NaNO₂, and small entries were far rougher."}, "notes": ["The response has local fields but no excitons, and keeps r²SCAN's own gap, which is about 3.6 eV on its k-mesh, though a mesh can miss the band edges.", "d is half of χ⁽²⁾, in Voigt's notation with x along a and z along c. Symmetry, and Kleinman's at low frequency, gives the entries that aren't listed, and all change sign in the inverted crystal.", "A powder's d is Kurtz and Perry's root mean square over orientations, which ignores phase matching. The largest d is a size, without its sign.", "The remaining notes are on the crystal's structure and ground state.", "The gap in r²SCAN is typically 20 to 30% too narrow, by our tests."], "structure": {"cell": {"a": 6, "c": 24.89}, "sites": [["Ba", "3a", 0, 0, 0], ["Ba", "6c", 0, 0, 0.4183], ["Lu", "6c", 0, 0, 0.157], ["Lu", "6c", 0, 0, 0.2819], ["O", "9d", 0.5498, 0, 0], ["O", "18f", 0.0122, 0.4611, 0.4436]], "relaxed_in": "r²SCAN", "starting_structure": "a calculated one from the Open Quantum Materials Database"}, "values": {"powder_d_pm_per_V": 0.13, "largest_d_with_pump_and_harmonic_polarised_alike_pm_per_V": 0.19, "light_polarised_for_that_d": "along a", "d_pm_per_V": {"d11": -0.19}, "refractive_indices_for_light_polarised": {"across c": 1.992, "along c": 2.035}, "miller_ratio_pm_per_V": 0.005}, "ground_state": {"method": "r²SCAN", "program": "dft", "energy_above_hull_meV_per_atom": 8, "magnetic_order": "none"}, "notes_on_the_results": {"notes": ["Miller's ratio is the powder's d over the cube of the mean linear susceptibility. The run bounds its own numerical error at 0.01 pm/V in an entry of d.", "The remaining notes are on the crystal's structure and ground state.", "The crystal lies 8 meV per atom above another structure of this formula, one from the Materials Project in space group R3."]}, "run_times": {"this_property": ["r²SCAN DFPT Raman tensors and χ⁽²⁾ with their ground state (16 atoms, 3×3×3 k-mesh, 6×6×6 k-mesh for the field's response in a reduced basis): 12 min on 16 vCPUs (AMD EPYC)."]}}